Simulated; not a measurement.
{"material": "amorphous Lu₀.₆Ga₀.₄O₁.₅ on 4H-SiC", "family": "amorphous insulators on GaN and silicon carbide", "design": {"channel": "4H-SiC", "host": "Lu", "guest": "Ga", "share": 0.4, "nitrogen": 0}, "what": "one cell of amorphous Lu₀.₆Ga₀.₄O₁.₅", "formula": "Ga17Lu25O63", "method": "Quenched from the melt with the learned potential PET-MAD, which also gave the vibrations, and relaxed with its cell in r²SCAN (our DFT code). The gap with vibrations is from one snapshot, so its difference from the gap at rest is noisy. A gap is at Γ. It passes over one filled level for every 20 anions, and up to as many empty ones that are spread over fewer than ten atoms. The optical permittivity is from r²SCAN in VASP.", "check_against_measurements": {"summary": "Barriers for holes were compared with 18 photoemission values from three groups, mostly of simple oxides on GaN. A change of insulator within one group's values was 0.63 eV off, against 1.03 eV for predicting no change, but among the metal oxides alone it was hardly better than predicting no change. Barriers for electrons failed the same check (1.6 eV off, no better than no change), and oxynitrides, the interface's own dipole and the other properties are unchecked.", "properties": {"barrier for holes": {"bar": "missed, with an error in a change of 0.63 eV, where 0.5 was allowed and predicting no change gives 1.03", "least_change_taken_as_resolved": "0.65 eV"}}, "failed": {"barrier for electrons": "an error in a change of 1.63 eV, against a bar of 0.50 and 1.60 for predicting no change"}}, "known_limit": "Against 12 measured cases on GaN and SiC, ten of this method's conduction edges were within about 0.8 eV, as often high as low. MgO's was about 3 eV too low, and that of an oxide of Al and Ti 1.5 eV too high. So a change in the barrier for electrons between insulators was no better than predicting none.", "caveats": ["By our own rule, a cell is partly crystallised if its cations' strongest Bragg peak is over half a perfect crystal's. Glassy ones have 0.15 to 0.4 of it, and some lie between.", "The hybrid's gaps of these glasses can miss those of real films by about 2 eV either way. Silica's is 9.9 eV against a measured 8.9 (Afanas'ev and Stesmans, 2000), and MgO's barriers on GaN are 2.3 eV for holes and 0.1 for electrons, against a measured 1.2 and 2.8 (Supardan and colleagues, 2019)."], "quench_ps": 13.8, "partly_crystallised": false, "density_g_cm3": 7.778, "optical_permittivity_zz": 3.529, "gap_ev": {"r2scan": 3.32, "hse06": 4.48, "dielectric_dependent_pbe0": 5.534, "dielectric_dependent_pbe0_with_vibrations": 5.38}, "cations": {"Ga": {"anions_around": 4.294, "median_bond_angstrom": 1.87}, "Lu": {"anions_around": 6.32, "median_bond_angstrom": 2.243}}, "largest_force_left_ev_angstrom": 0.033, "structure_from_learned_potential": {"lattice_angstrom": [[11.184, 0.0, 0.0], [0.0, 11.184, 0.0], [0.0, 0.0, 11.184]], "sites_fractional": [["O", 0.2101, 0.8079, 0.7282], ["Lu", 0.1811, 0.2682, 0.6547], ["O", 0.9488, 0.2567, 0.9919], ["O", 0.0642, 0.3578, 0.532], ["O", 0.4927, 0.1938, 0.0902], ["O", 0.6554, 0.5818, 0.3257], ["Ga", 0.6289, 0.1347, 0.1634], ["Ga", 0.8793, 0.7722, 0.5703], ["Lu", 0.4096, 0.11, 0.9303], ["Ga", 0.2459, 0.3409, 0.2471], ["Ga", 0.4042, 0.299, 0.4889], ["Ga", 0.2371, 0.7271, 0.5918], ["Lu", 0.7186, 0.9056, 0.7479], ["O", 0.741, 0.241, 0.1057], ["O", 0.9402, 0.1051, 0.1985], ["O", 0.5758, 0.8124, 0.1989], ["Ga", 0.3142, 0.499, 0.7471], ["O", 0.7259, 0.5738, 0.8701], ["O", 0.2384, 0.5029, 0.2896], ["Lu", 0.0624, 0.5751, 0.8179], ["O", 0.4311, 0.6355, 0.7582], ["O", 0.1936, 0.5725, 0.6542], ["Lu", 0.5352, 0.3614, 0.7479], ["Ga", 0.0417, 0.4987, 0.1577], ["O", 0.1612, 0.7302, 0.1473], ["O", 0.4041, 0.6998, 0.0047], ["O", 0.5195, 0.1768, 0.7856], ["O", 0.7112, 0.9963, 0.1087], ["O", 0.4625, 0.9365, 0.9965], ["Lu", 0.2496, 0.0552, 0.4046], ["Lu", 0.6491, 0.4359, 0.4509], ["Ga", 0.7147, 0.1703, 0.7352], ["O", 0.5282, 0.8597, 0.7213], ["Lu", 0.5526, 0.7031, 0.6092], ["O", 0.107, 0.945, 0.3178], ["O", 0.5683, 0.268, 0.521], ["O", 0.9593, 0.6995, 0.9345], ["O", 0.8706, 0.7538, 0.4053], ["Ga", 0.5602, 0.6396, 0.2019], ["O", 0.4876, 0.5088, 0.1207], ["Lu", 0.8233, 0.6189, 0.2396], ["O", 0.3387, 0.0011, 0.7903], ["Lu", 0.7277, 0.8885, 0.3165], ["Lu", 0.1357, 0.31, 0.9754], ["O", 0.3513, 0.9332, 0.5119], ["Lu", 0.702, 0.1353, 0.4627], ["O", 0.6099, 0.8304, 0.4546], ["Ga", 0.0455, 0.8063, 0.0339], ["O", 0.0569, 0.1148, 0.472], ["O", 0.9256, 0.4588, 0.8174], ["Ga", 0.968, 0.0637, 0.6057], ["O", 0.7409, 0.7308, 0.6568], ["O", 0.1734, 0.396, 0.8045], ["Lu", 0.2966, 0.5694, 0.1028], ["O", 0.8066, 0.2856, 0.3782], ["O", 0.3072, 0.3594, 0.0923], ["O", 0.6979, 0.8191, 0.925], ["O", 0.4547, 0.4417, 0.4076], ["O", 0.6937, 0.6379, 0.0894], ["O", 0.8495, 0.1859, 0.6042], ["Ga", 0.3591, 0.5698, 0.3811], ["O", 0.3627, 0.378, 0.6408], ["O", 0.0881, 0.3373, 0.1902], ["O", 0.6003, 0.3865, 0.9456], ["O", 0.1267, 0.5173, 0.0173], ["O", 0.0774, 0.1184, 0.7161], ["Lu", 0.7966, 0.5355, 0.6951], ["Lu", 0.4508, 0.0345, 0.6447], ["Lu", 0.8955, 0.2849, 0.2026], ["Lu", 0.0421, 0.5473, 0.5014], ["O", 0.3808, 0.6841, 0.502], ["O", 0.9032, 0.9175, 0.648], ["Ga", 0.4747, 0.3546, 0.0512], ["Lu", 0.1483, 0.9921, 0.8423], ["O", 0.8386, 0.0059, 0.4138], ["Ga", 0.9804, 0.0434, 0.3407], ["O", 0.8789, 0.4706, 0.1208], ["Ga", 0.6095, 0.883, 0.0491], ["O", 0.3234, 0.1658, 0.5652], ["O", 0.2238, 0.1474, 0.9396], ["O", 0.346, 0.9604, 0.2648], ["Ga", 0.7971, 0.6913, 0.9653], ["Lu", 0.8699, 0.077, 0.0147], ["O", 0.9095, 0.7778, 0.1641], ["Lu", 0.5425, 0.5785, 0.9343], ["O", 0.0006, 0.5658, 0.3036], ["O", 0.9999, 0.951, 0.967], ["O", 0.6123, 0.5134, 0.6196], ["O", 0.2145, 0.8575, 0.9655], ["O", 0.7277, 0.3319, 0.7555], ["O", 0.9615, 0.6444, 0.6469], ["Lu", 0.0538, 0.7682, 0.3045], ["O", 0.4019, 0.4447, 0.8828], ["O", 0.6143, 0.0655, 0.3125], ["O", 0.3064, 0.241, 0.3546], ["Lu", 0.4413, 0.8418, 0.3758], ["Lu", 0.3262, 0.8477, 0.1168], ["Ga", 0.9068, 0.3135, 0.5134], ["O", 0.8443, 0.4687, 0.5173], ["O", 0.7718, 0.0687, 0.847], ["O", 0.1384, 0.7111, 0.463], ["Lu", 0.7981, 0.3825, 0.9443], ["O", 0.6525, 0.0516, 0.6294], ["O", 0.3972, 0.681, 0.2579], ["Lu", 0.3712, 0.812, 0.8372]]}, "structure_after_r2scan": {"lattice_angstrom": [[11.077, -0.236, 0.242], [-0.236, 11.468, 0.047], [0.242, 0.047, 11.049]], "sites_fractional": [["O", 0.2008, 0.7797, 0.7496], ["Lu", 0.1805, 0.2661, 0.6452], ["O", 0.9487, 0.2723, 0.9854], ["O", 0.0678, 0.3539, 0.5265], ["O", 0.4845, 0.1904, 0.1006], ["O", 0.6646, 0.58, 0.3307], ["Ga", 0.6198, 0.1295, 0.167], ["Ga", 0.8877, 0.772, 0.5664], ["Lu", 0.4126, 0.1102, 0.9331], ["Ga", 0.2348, 0.3422, 0.2658], ["Ga", 0.4115, 0.2843, 0.4815], ["Ga", 0.2437, 0.7435, 0.5913], ["Lu", 0.7185, 0.9076, 0.7442], ["O", 0.7345, 0.2401, 0.1054], ["O", 0.9457, 0.1173, 0.186], ["O", 0.5776, 0.8075, 0.2019], ["Ga", 0.3082, 0.4929, 0.7306], ["O", 0.7072, 0.5736, 0.8684], ["O", 0.2326, 0.489, 0.3409], ["Lu", 0.0663, 0.5983, 0.8089], ["O", 0.4228, 0.6375, 0.7599], ["O", 0.1963, 0.5715, 0.642], ["Lu", 0.5327, 0.3527, 0.7371], ["Ga", 0.0392, 0.5035, 0.153], ["O", 0.2031, 0.7185, 0.1901], ["O", 0.3958, 0.7018, 0.009], ["O", 0.5203, 0.1696, 0.7802], ["O", 0.7051, 0.0, 0.1064], ["O", 0.4596, 0.938, 0.9989], ["Lu", 0.2549, 0.0436, 0.4072], ["Lu", 0.6604, 0.4329, 0.4511], ["Ga", 0.7074, 0.1703, 0.7343], ["O", 0.5254, 0.8552, 0.7217], ["Lu", 0.5557, 0.6986, 0.6132], ["O", 0.1173, 0.9547, 0.2878], ["O", 0.5752, 0.2665, 0.5267], ["O", 0.9475, 0.7129, 0.9214], ["O", 0.8696, 0.7627, 0.4], ["Ga", 0.573, 0.6335, 0.2035], ["O", 0.495, 0.5118, 0.1146], ["Lu", 0.8338, 0.6286, 0.2438], ["O", 0.3366, 0.9912, 0.8003], ["Lu", 0.726, 0.8907, 0.3173], ["Lu", 0.1435, 0.3223, 0.973], ["O", 0.3314, 0.9022, 0.528], ["Lu", 0.7059, 0.1355, 0.4604], ["O", 0.6044, 0.831, 0.4584], ["Ga", 0.0127, 0.8313, 0.0186], ["O", 0.0667, 0.1021, 0.4615], ["O", 0.9202, 0.4819, 0.8233], ["Ga", 0.9685, 0.0633, 0.598], ["O", 0.7442, 0.731, 0.6588], ["O", 0.1659, 0.3913, 0.7928], ["Lu", 0.3016, 0.5761, 0.1283], ["O", 0.8064, 0.2909, 0.3813], ["O", 0.3084, 0.3665, 0.1084], ["O", 0.6894, 0.8198, 0.9219], ["O", 0.4704, 0.4224, 0.3955], ["O", 0.714, 0.6504, 0.0993], ["O", 0.854, 0.1827, 0.6005], ["Ga", 0.3745, 0.5474, 0.4032], ["O", 0.3585, 0.3714, 0.6231], ["O", 0.0837, 0.3494, 0.1961], ["O", 0.5873, 0.3785, 0.944], ["O", 0.1377, 0.5275, 0.0172], ["O", 0.0788, 0.1132, 0.7093], ["Lu", 0.7991, 0.5416, 0.6932], ["Lu", 0.4499, 0.0196, 0.645], ["Lu", 0.8909, 0.2895, 0.2002], ["Lu", 0.0641, 0.545, 0.4911], ["O", 0.3875, 0.6715, 0.5111], ["O", 0.9021, 0.9182, 0.639], ["Ga", 0.4767, 0.3511, 0.0717], ["Lu", 0.1468, 0.0077, 0.8474], ["O", 0.8418, 0.0129, 0.4011], ["Ga", 0.9893, 0.0471, 0.3222], ["O", 0.8759, 0.4725, 0.1262], ["Ga", 0.6038, 0.8823, 0.0509], ["O", 0.334, 0.1483, 0.5632], ["O", 0.227, 0.1587, 0.9357], ["O", 0.3593, 0.9513, 0.2758], ["Ga", 0.7833, 0.6924, 0.9514], ["Lu", 0.8608, 0.0953, 0.0061], ["O", 0.9294, 0.7909, 0.1631], ["Lu", 0.5195, 0.5684, 0.9209], ["O", 0.0095, 0.5777, 0.299], ["O", 0.9757, 0.9679, 0.9448], ["O", 0.6121, 0.5109, 0.6202], ["O", 0.18, 0.8678, 0.9862], ["O", 0.7299, 0.3295, 0.7532], ["O", 0.9658, 0.6477, 0.6379], ["Lu", 0.0656, 0.7772, 0.3061], ["O", 0.3972, 0.4345, 0.8558], ["O", 0.6099, 0.0637, 0.3194], ["O", 0.3006, 0.2324, 0.3559], ["Lu", 0.4385, 0.8209, 0.3766], ["Lu", 0.3092, 0.8599, 0.1205], ["Ga", 0.907, 0.3179, 0.5172], ["O", 0.8543, 0.4688, 0.5182], ["O", 0.7613, 0.0701, 0.8442], ["O", 0.1373, 0.7283, 0.4699], ["Lu", 0.7924, 0.3879, 0.9424], ["O", 0.6516, 0.0486, 0.6268], ["O", 0.418, 0.6534, 0.2776], ["Lu", 0.367, 0.8051, 0.8424]]}, "run_times": ["r²SCAN and HSE06 on the channel's crystal in our DFT code (8 atoms): 8 s on 16 vCPUs (Intel Xeon).", "melt, quench and vibrations of the glass with PET-MAD, 6 runs (105 atoms): 1,722 to 3,261 s each on 4 vCPUs (AMD EPYC).", "r²SCAN relaxation of the glass in our DFT code, 6 runs (105 atoms): 235 to 914 s each on 16 vCPUs (Intel Xeon).", "levels of the glass in our DFT code, once with HSE06 and twice with dielectric-dependent PBE0, 6 runs (105 atoms): 415 to 1,125 s each on 16 vCPUs (AMD EPYC, Intel Xeon).", "melt and quench of the insulator on the channel with PET-MAD, 10 runs (280 atoms): 706 to 1,774 s each on 16 vCPUs (AMD EPYC, Intel Xeon).", "r²SCAN relaxation of the stack in our DFT code, 10 runs (376 atoms): 276 to 804 s each on 16 vCPUs (Intel Xeon)."]}